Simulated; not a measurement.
{"formula": "CoVS2", "space_group": "Pnma", "property": "orbital make-up of the electronic states", "method": {"name": "r²SCAN, with Löwdin's projections of the states", "program": "our DFT code", "known_error": "In our tests on 61 crystals, our DFT code and VASP agreed within 0.05 eV on a centre and 1 point on a share nine times in ten, but another choice of orbitals often changes a share by 10 to 60% of itself, and typically moves a centre by 0.1 eV, or by 0.3 for an early metal's d and 0.7 for a metal's p."}, "notes": ["Our DFT code projects the states on free atoms' orbitals, made orthogonal by Löwdin's method, and our own script averages over energy, so counts and shares are approximate.", "A shell's centre is the mean energy of the middle 80% of its filled states, over all its element's atoms, and its marks are the means around their 10% and 90% points. Its count includes its share of the bonds, so a formally empty shell has one too.", "Energies are from the Fermi level, and states are counted down to −12 eV, or −17 for V 3d and S 3p. A shell may have gaps between its marks, so its centre is a mean and needn't be a level. Weight in a distant band can pull a mark far out, and the centre too.", "Densities of states are of both spins, and are converged to about 5%, except beside narrow peaks and in dips. Those at the Fermi level are averaged over about 0.1 eV, so beside a steep edge they take in its tail.", "The rest of the states lies in shells that aren't named, such as most elements' outer s, or in no orbital, as between the atoms. Most metals' empty p shells aren't projected on, so their neighbours' counts and shares take in part of that weight.", "The remaining notes are on the crystal's structure and ground state.", "Without a U, r²SCAN can turn an insulating sulfide or selenide with moments into a metal, as r²SCAN did GaV₄S₈ in our tests, though most such metals had no gap in HSE06 either.", "r²SCAN can give a metal moments that are too large, or that the real one lacks, and can choose the wrong order.", "r²SCAN puts the magnetic metals Cr, Fe and Co too low in energy beside many of their compounds, so this crystal's energy above the hull may be too high."], "values": {"filled_shells": {"Co 3d": {"electrons_per_atom": 7.7, "centre_eV": -2.33, "lower_mark_eV": -5.0, "upper_mark_eV": -0.7}, "V 3d": {"electrons_per_atom": 3.8, "centre_eV": -2.23, "lower_mark_eV": -6.0, "upper_mark_eV": -0.5}, "S 3p": {"electrons_per_atom": 4.6, "centre_eV": -4.59, "lower_mark_eV": -6.6, "upper_mark_eV": -1.8}}, "states_at_the_fermi_level_per_eV_per_atom": 0.38, "mean_states_per_eV_per_atom_in_ranges_from_the_fermi_level": {"−1.5 to 0 eV": 0.85, "−0.3 to 0 eV": 0.48, "0 to 0.3 eV": 0.45, "0 to 1.5 eV": 0.55}, "shares_at_the_fermi_level_percent": {"Co 3d": 45, "V 3d": 40, "S 3p": 10, "the rest": 5}, "states_at_the_fermi_level_per_eV_per_atom_of_its_element": {"Co 3d": 0.69, "V 3d": 0.61, "S 3p": 0.075}}, "structure": {"cell": {"a": 5.848, "b": 3.311, "c": 12.701}, "sites": [["Co", "4c", 0.1207, 0.25, 0.1413], ["V", "4c", 0.2482, 0.25, 0.9347], ["S", "4c", 0.1674, 0.25, 0.5745], ["S", "4c", 0.2701, 0.25, 0.3064]], "relaxed_in": "r²SCAN", "starting_structure": "a calculated one from the Alexandria database"}, "ground_state": {"method": "r²SCAN", "program": "our DFT code", "energy_above_hull_meV_per_atom": 172, "magnetic_order": "ferrimagnetic"}, "notes_on_the_results": {"notes": ["Within 1.5 eV of the Fermi level the density of states, per eV and atom and averaged over about 0.1 eV, is highest (1.19) at −1.00 eV. It stays above half of that from −2.08 to −0.38 eV, which reaches beyond those 1.5 eV. Within 1.5 eV of the Fermi level it is lowest (0.38) at the Fermi level."]}, "run_times": {"this_property": ["Our DFT code, r²SCAN single point with density of states (16 atoms, 198 k-points, 1,320-point k-mesh for the density of states, spin-polarised): 85 s on 16 vCPUs (AMD EPYC)."]}}